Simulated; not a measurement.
{"formula": "Ba2Mn(OH)6", "space_group": "P2_1/c", "property": "phonon spectrum", "method": {"name": "harmonic phonons by finite displacements in r²SCAN+U", "program": "The DFT code for the forces and phonopy 4.13 for the interpolation, with our own scripts for the force constants and sums", "known_error": "In our tests of r²SCAN on magnetic insulators, mostly with a U, the highest optical frequency at Γ, without any longitudinal shift, was typically 1% from the measured one and at worst 35% (17 crystals), and the entropy, which lacks the spins' part, up to 22% too low (4)."}, "notes": ["The force constants are from frozen waves at 8 distinct wavevectors, on a superlattice that is at least 12 Å across.", "The LO–TO splitting is from Born charges and ε∞ found by perturbation theory with PBEsol+U, on the crystal as relaxed in PBEsol+U, with a U of 3.9 eV on Mn, so the longitudinal modes and the highest frequency are less sure than the rest.", "The optical frequencies at Γ are without the shift of the longitudinal modes.", "The sums over the modes are given whether or not the crystal survives to each temperature, and leave out anharmonicity, thermal expansion and the spins' part.", "An instability between the calculated wavevectors could be missed, as could a weak one to a uniform strain.", "The Debye temperature is that of a Debye spectrum with the same mean frequency, and can lie far from the usual one, which rests on the sound waves.", "The dispersion's lines are in the reciprocal axes of the conventional cell, and run from Γ up to the wave that doubles the primitive cell. A point with * is interpolated, which is least sure for the lowest branches, and can make a real mode imaginary. At ζ = 0 the longitudinal modes have their shift for that direction.", "Wavevectors q are in the reciprocal axes of the conventional cell.", "The remaining notes are on the crystal's structure and ground state.", "In our tests on oxides of divalent Mn or Ni, the gap in r²SCAN with a U was mostly too narrow, by up to 1.8 eV.", "r²SCAN+U can choose the wrong magnetic order, or give one to a crystal that really has none."], "values": {"has_imaginary_modes": false, "highest_frequency_cm-1": 3736, "optical_frequencies_at_gamma_cm-1": [65, 73, 73, 77, 83, 88, 96, 97, 112, 112, 116, 128, 131, 135, 151, 155, 156, 163, 165, 165, 177, 180, 194, 195, 198, 209, 210, 210, 216, 222, 225, 228, 233, 246, 250, 252, 259, 267, 268, 280, 285, 291, 308, 310, 321, 326, 331, 377, 378, 386, 393, 570, 584, 606, 607, 614, 629, 642, 643, 645, 654, 668, 679, 730, 733, 742, 747, 779, 793, 835, 838, 859, 877, 897, 905, 3641, 3642, 3648, 3650, 3673, 3673, 3674, 3678, 3713, 3714, 3715, 3716], "highest_longitudinal_frequency_at_gamma_cm-1": 3736, "frequencies_at_zone_boundary_cm-1": {"q = (1/2, 0, 0)": [40, 54, 56, 63, 70, 75, 76, 78, 85, 86, 95, 96, 107, 125, 131, 133, 141, 142, 143, 162, 168, 174, 177, 180, 185, 186, 199, 207, 207, 214, 220, 220, 226, 229, 241, 248, 251, 254, 258, 265, 276, 277, 277, 282, 292, 303, 311, 328, 331, 335, 387, 392, 394, 396, 567, 577, 593, 594, 609, 623, 624, 644, 645, 654, 661, 706, 735, 736, 740, 742, 799, 810, 843, 846, 863, 878, 895, 912, 3641, 3641, 3647, 3653, 3672, 3673, 3675, 3676, 3714, 3714, 3717, 3723], "q = (0, 0, 1/2)": [43, 43, 49, 49, 73, 73, 82, 82, 87, 87, 92, 92, 119, 119, 133, 133, 153, 153, 159, 159, 163, 163, 173, 173, 184, 184, 199, 199, 213, 213, 215, 215, 222, 222, 242, 242, 250, 250, 263, 263, 271, 271, 289, 289, 303, 303, 305, 305, 358, 358, 377, 377, 395, 395, 577, 577, 607, 607, 622, 622, 646, 646, 648, 648, 686, 686, 734, 734, 741, 741, 797, 797, 838, 838, 869, 869, 901, 901, 3641, 3641, 3651, 3651, 3674, 3674, 3678, 3678, 3714, 3714, 3716, 3716], "q = (1/2, 1/2, 0)": [47, 47, 66, 66, 70, 70, 75, 75, 88, 88, 97, 97, 114, 114, 134, 134, 144, 144, 157, 157, 168, 168, 178, 178, 192, 192, 198, 198, 206, 206, 217, 217, 235, 235, 243, 243, 247, 247, 261, 261, 276, 276, 285, 285, 300, 300, 313, 313, 342, 342, 379, 379, 396, 396, 569, 569, 596, 596, 604, 604, 638, 638, 654, 654, 680, 680, 738, 738, 747, 747, 797, 797, 846, 846, 868, 868, 905, 905, 3641, 3641, 3650, 3650, 3673, 3673, 3676, 3676, 3715, 3715, 3717, 3717], "q = (0, 1/2, 0)": [47, 47, 57, 57, 72, 72, 82, 82, 89, 89, 96, 96, 114, 114, 128, 128, 146, 146, 156, 156, 170, 170, 178, 178, 186, 186, 190, 190, 206, 206, 222, 222, 234, 234, 242, 242, 245, 245, 254, 254, 279, 279, 294, 294, 297, 297, 308, 308, 328, 328, 395, 395, 398, 398, 574, 574, 608, 608, 609, 609, 645, 645, 661, 661, 679, 679, 738, 738, 747, 747, 783, 783, 839, 839, 868, 868, 902, 902, 3641, 3641, 3651, 3651, 3673, 3673, 3677, 3677, 3714, 3714, 3715, 3715], "q = (0, 1/2, 1/2)": [50, 50, 62, 62, 66, 66, 76, 76, 84, 84, 103, 103, 113, 113, 130, 130, 146, 146, 157, 157, 164, 164, 177, 177, 188, 188, 192, 192, 215, 215, 218, 218, 227, 227, 239, 239, 245, 245, 269, 269, 272, 272, 285, 285, 303, 303, 308, 308, 323, 323, 398, 398, 401, 401, 574, 574, 608, 608, 610, 610, 652, 652, 658, 658, 673, 673, 740, 740, 743, 743, 783, 783, 838, 838, 870, 870, 901, 901, 3641, 3641, 3651, 3651, 3675, 3675, 3676, 3676, 3714, 3714, 3715, 3715], "q = (1/2, 0, 1/2)": [51, 51, 65, 65, 70, 70, 75, 75, 86, 86, 92, 92, 119, 119, 129, 129, 141, 141, 153, 153, 173, 173, 182, 182, 185, 185, 201, 201, 213, 213, 223, 223, 229, 229, 239, 239, 246, 246, 265, 265, 274, 274, 283, 283, 305, 305, 317, 317, 336, 336, 383, 383, 394, 394, 571, 571, 598, 598, 611, 611, 642, 642, 648, 648, 676, 676, 738, 738, 742, 742, 802, 802, 844, 844, 874, 874, 905, 905, 3641, 3641, 3650, 3650, 3672, 3672, 3676, 3676, 3714, 3714, 3720, 3720], "q = (1/2, 1/2, 1/2)": [52, 52, 61, 61, 76, 76, 79, 79, 83, 83, 101, 101, 108, 108, 131, 131, 144, 144, 162, 162, 165, 165, 175, 175, 196, 196, 197, 197, 207, 207, 214, 214, 235, 235, 240, 240, 249, 249, 257, 257, 281, 281, 293, 293, 300, 300, 322, 322, 327, 327, 383, 383, 391, 391, 568, 568, 602, 602, 604, 604, 641, 641, 645, 645, 678, 678, 744, 744, 746, 746, 796, 796, 845, 845, 872, 872, 904, 904, 3641, 3641, 3650, 3650, 3673, 3673, 3676, 3676, 3716, 3716, 3717, 3717]}, "dispersion_cm-1": {"(ζ, 0, 0)": {"ζ = 0": [0, 0, 0, 65, 73, 73, 79, 83, 88, 96, 97, 112, 112, 120, 131, 135, 147, 151, 155, 163, 165, 165, 177, 180, 194, 195, 198, 204, 209, 210, 216, 218, 225, 228, 232, 233, 246, 252, 253, 267, 268, 280, 285, 291, 308, 308, 318, 321, 326, 333, 378, 386, 388, 393, 570, 584, 606, 607, 614, 629, 642, 645, 648, 654, 679, 697, 730, 733, 742, 751, 779, 793, 835, 838, 865, 877, 897, 905, 3641, 3642, 3650, 3655, 3673, 3674, 3676, 3678, 3713, 3714, 3716, 3725], "ζ = 1/4*": [31, 41, 51, 55, 67, 75, 81, 81, 90, 91, 91, 99, 116, 123, 126, 136, 140, 147, 156, 159, 166, 172, 177, 182, 183, 196, 197, 203, 204, 210, 217, 218, 227, 233, 240, 241, 245, 252, 256, 267, 269, 279, 281, 292, 296, 305, 317, 318, 331, 339, 382, 389, 390, 396, 568, 583, 599, 600, 613, 626, 635, 645, 647, 651, 670, 701, 734, 735, 743, 744, 789, 800, 841, 842, 864, 877, 896, 909, 3641, 3641, 3649, 3654, 3673, 3673, 3677, 3677, 3714, 3714, 3719, 3721], "ζ = 1/2": [40, 54, 56, 63, 70, 75, 76, 78, 85, 86, 95, 96, 107, 125, 131, 133, 141, 142, 143, 162, 168, 174, 177, 180, 185, 186, 199, 207, 207, 214, 220, 220, 226, 229, 241, 248, 251, 254, 258, 265, 276, 277, 277, 282, 292, 303, 311, 328, 331, 335, 387, 392, 394, 396, 567, 577, 593, 594, 609, 623, 624, 644, 645, 654, 661, 706, 735, 736, 740, 742, 799, 810, 843, 846, 863, 878, 895, 912, 3641, 3641, 3647, 3653, 3672, 3673, 3675, 3676, 3714, 3714, 3717, 3723]}, "(0, ζ, 0)": {"ζ = 0": [0, 0, 0, 65, 73, 74, 77, 85, 88, 96, 97, 112, 113, 116, 128, 131, 135, 155, 156, 163, 163, 165, 177, 180, 186, 195, 198, 201, 209, 210, 210, 216, 222, 225, 228, 233, 246, 251, 259, 267, 268, 280, 285, 291, 308, 310, 312, 323, 326, 331, 377, 386, 393, 414, 570, 584, 606, 607, 616, 629, 643, 645, 654, 655, 668, 691, 733, 738, 742, 747, 779, 794, 835, 838, 859, 878, 897, 905, 3641, 3642, 3648, 3656, 3673, 3674, 3678, 3680, 3713, 3714, 3715, 3717], "ζ = 1/4*": [28, 33, 40, 63, 73, 75, 77, 83, 89, 93, 93, 104, 113, 117, 129, 130, 139, 154, 155, 158, 167, 167, 179, 179, 181, 191, 191, 199, 207, 207, 217, 224, 225, 228, 232, 239, 246, 251, 255, 260, 274, 281, 284, 296, 296, 307, 312, 320, 325, 330, 380, 393, 395, 410, 571, 580, 602, 608, 613, 623, 641, 650, 652, 662, 672, 687, 735, 739, 741, 750, 780, 790, 836, 839, 861, 875, 899, 904, 3641, 3642, 3649, 3654, 3673, 3674, 3678, 3679, 3713, 3714, 3715, 3716], "ζ = 1/2": [47, 47, 57, 57, 72, 72, 82, 82, 89, 89, 96, 96, 114, 114, 128, 128, 146, 146, 156, 156, 170, 170, 178, 178, 186, 186, 190, 190, 206, 206, 222, 222, 234, 234, 242, 242, 245, 245, 254, 254, 279, 279, 294, 294, 297, 297, 308, 308, 328, 328, 395, 395, 398, 398, 574, 574, 608, 608, 609, 609, 645, 645, 661, 661, 679, 679, 738, 738, 747, 747, 783, 783, 839, 839, 868, 868, 902, 902, 3641, 3641, 3651, 3651, 3673, 3673, 3677, 3677, 3714, 3714, 3715, 3715]}, "(0, 0, ζ)": {"ζ = 0": [0, 0, 0, 65, 73, 73, 77, 83, 88, 96, 97, 112, 112, 125, 131, 134, 151, 155, 156, 163, 165, 165, 165, 177, 180, 194, 196, 198, 209, 210, 212, 216, 225, 228, 232, 233, 246, 252, 258, 267, 268, 280, 285, 291, 308, 308, 310, 321, 326, 361, 378, 386, 390, 393, 570, 584, 607, 607, 614, 629, 642, 645, 649, 654, 679, 683, 730, 733, 742, 747, 793, 801, 835, 838, 862, 877, 897, 905, 3641, 3642, 3650, 3653, 3673, 3674, 3678, 3683, 3713, 3714, 3716, 3718], "ζ = 1/4*": [24, 26, 38, 58, 66, 75, 83, 84, 86, 93, 96, 102, 115, 123, 132, 133, 151, 155, 159, 161, 162, 164, 168, 178, 179, 192, 197, 199, 210, 212, 212, 216, 222, 229, 233, 237, 244, 258, 260, 263, 268, 281, 287, 290, 303, 307, 307, 308, 346, 361, 375, 385, 390, 395, 572, 582, 606, 607, 617, 627, 644, 645, 649, 651, 683, 685, 731, 733, 741, 744, 794, 800, 836, 839, 864, 875, 898, 904, 3641, 3642, 3650, 3653, 3673, 3674, 3678, 3681, 3713, 3714, 3715, 3717], "ζ = 1/2": [43, 43, 49, 49, 73, 73, 82, 82, 87, 87, 92, 92, 119, 119, 133, 133, 153, 153, 159, 159, 163, 163, 173, 173, 184, 184, 199, 199, 213, 213, 215, 215, 222, 222, 242, 242, 250, 250, 263, 263, 271, 271, 289, 289, 303, 303, 305, 305, 358, 358, 377, 377, 395, 395, 577, 577, 607, 607, 622, 622, 646, 646, 648, 648, 686, 686, 734, 734, 741, 741, 797, 797, 838, 838, 869, 869, 901, 901, 3641, 3641, 3651, 3651, 3674, 3674, 3678, 3678, 3714, 3714, 3716, 3716]}}, "density_of_states": {"bin_width_cm-1": 200, "percent_of_modes": [30, 29, 3, 17, 7, 0, 0, 0, 0, 0, 0, 0, 0, 0, 0, 0, 0, 0, 13]}, "mean_frequency_cm-1": 803, "mean_frequency_by_element_cm-1": {"Ba": 96, "Mn": 181, "O": 320, "H": 1626}, "debye_temperature_of_the_mean_frequency_K": 1541, "widest_gap_cm-1": 2729, "branch_groups": [{"branches": 54, "range_cm-1": [0, 414], "kinetic_energy_percent": {"O": 64, "Ba": 22, "Mn": 11}}, {"branches": 2, "range_cm-1": [567, 584], "kinetic_energy_percent": {"H": 97}}, {"branches": 10, "range_cm-1": [593, 706], "kinetic_energy_percent": {"H": 94}}, {"branches": 4, "range_cm-1": [730, 751], "kinetic_energy_percent": {"H": 96}}, {"branches": 2, "range_cm-1": [779, 810], "kinetic_energy_percent": {"H": 95}}, {"branches": 2, "range_cm-1": [835, 846], "kinetic_energy_percent": {"H": 97}}, {"branches": 2, "range_cm-1": [859, 880], "kinetic_energy_percent": {"H": 97}}, {"branches": 2, "range_cm-1": [895, 912], "kinetic_energy_percent": {"H": 97}}, {"branches": 4, "range_cm-1": [3641, 3656], "kinetic_energy_percent": {"H": 94}}, {"branches": 4, "range_cm-1": [3672, 3683], "kinetic_energy_percent": {"H": 94}}, {"branches": 4, "range_cm-1": [3713, 3736], "kinetic_energy_percent": {"H": 94}}], "zero_point_energy_meV_per_atom": 149.4, "vibrational_free_energy_meV_per_atom": {"50 K": 149, "100 K": 147, "200 K": 137, "298 K": 120, "600 K": 38, "1000 K": -119}, "vibrational_entropy_J_per_K_mol_atoms": {"50 K": 1.9, "100 K": 5.9, "200 K": 13.4, "298 K": 19.4, "600 K": 32.2, "1000 K": 42.7}, "isochoric_heat_capacity_J_per_K_mol_atoms": {"50 K": 3.6, "100 K": 8.2, "200 K": 13.4, "298 K": 16.3, "600 K": 19.9, "1000 K": 21.4}, "isochoric_specific_heat_at_298_K_J_per_g_K": 0.568, "mean_on_site_force_constant_N_per_m": {"Ba": 107, "Mn": 140, "O": 322, "H": 272}, "rms_displacement_along_one_axis_at_298_K_Å": {"Ba": 0.108, "Mn": 0.106, "O": 0.125, "H": 0.178}, "rms_displacement_along_one_axis_at_0_K_Å": {"Ba": 0.04, "Mn": 0.048, "O": 0.071, "H": 0.143}, "rms_displacement_by_axis_at_298_K_Å": {"Ba": {"a": 0.112, "b": 0.109, "c": 0.109}, "Mn": {"a": 0.11, "b": 0.109, "c": 0.105}, "O": {"a": 0.129, "b": 0.125, "c": 0.124}, "H": {"a": 0.175, "b": 0.187, "c": 0.168}}}, "structure": {"cell": {"a": 6.031, "b": 6.395, "c": 10.409, "beta": 124.83}, "sites": [["Ba", "4e", 0.27, 0.0619, 0.7467], ["Mn", "2a", 0, 0, 0], ["O", "4e", 0.1671, 0.0198, 0.2493], ["O", "4e", 0.2226, 0.7205, 0.0379], ["O", "4e", 0.3598, 0.2138, 0.0458], ["H", "4e", 0.3175, 0.5733, 0.8154], ["H", "4e", 0.3157, 0.7109, -0.0127], ["H", "4e", 0.284, 0.174, 0.4697]], "relaxed_in": "r²SCAN+U (U = 1.7 eV on Mn)", "starting_structure": "a measured one from the Crystallography Open Database"}, "ground_state": {"method": "r²SCAN+U", "program": "dft", "energy_above_hull_meV_per_atom": 0, "magnetic_order": "antiferromagnetic"}, "notes_on_the_results": {"notes": ["The zone's boundary is listed only where a wave doubles the cell. The softest mode there has 69% of its kinetic energy on Ba and 20% on O. H moves furthest.", "The forces are those of its calculated antiferromagnetic order at 0 K."]}, "run_times": {"this_property": ["r²SCAN+U single point, 213 runs (spin-polarised): from 12 s (30 atoms, 64 k-points) to 3.4 min (60 atoms, 32 k-points) on 16 vCPUs, summing to 3.8 h.", "PBEsol+U single point (30 atoms, 36 k-points, spin-polarised): 8 s on 16 vCPUs (AMD EPYC).", "PBEsol+U single point (30 atoms, 120 k-points, spin-polarised): 96 s on 4 vCPUs (Intel Xeon Platinum 8488C).", "PBEsol+U relaxation (30 atoms, 36 k-points, spin-polarised, 8 steps): 5 s on one H100 GPU.", "PBEsol+U single point with band energies (30 atoms, 120 k-points, bands at 131 k-points, spin-polarised): 4 s on one H100 GPU.", "PBEsol+U single point with band energies, 2 runs (30 atoms, 120 k-points, spin-polarised): 87 s (bands at 15 k-points) and 93 s (bands at 38 k-points) on 4 vCPUs (Intel Xeon 6975P-C).", "PBEsol+U DFPT permittivity and Born charges with their ground state (30 atoms, 54 k-points, 96-point k-mesh for the field's response in a reduced basis, spin-polarised): 2.7 min on 16 vCPUs (AMD EPYC).", "phonopy, phonon spectrum and thermal properties from given force constants (30 atoms): 30 s on 4 vCPUs (Intel Xeon).", "phonopy, phonon density of states from given force constants (30 atoms): 11 s on 4 vCPUs (Intel Xeon).", "phonopy, phonon dispersion from given force constants (30 atoms): 2 s on 4 vCPUs (Intel Xeon).", "Together these used 63 vCPU-hours and 9 s of an H100."]}}